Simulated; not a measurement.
{"film": "amorphous In–Ga–Zn oxide (In:Ga:Zn = 10:1:1)", "defect": "two H in an oxygen vacancy", "method": "Plane-wave PAW DFT in VASP 6.6.1, with the potentials In_d, Ga_d_GW, Zn, O and H, at 450 eV, in a periodic amorphous cell of about 72 metal atoms, made self-consistent at the one k-point (¼, ¼, ¼). Each run begins with a rough one in PBEsol, which in a charged cell gives a BRMIX warning, as it starts from neutral atoms. Every run is a single point at a structure that r²SCAN relaxed in our DFT code, in a cell that a learned potential had quenched. A defect's structure is a minimum from a search about one site. It needn't be the lowest there, nor its charge the stable one. The cell has one defect for about 100 O, and a uniform background cancels any charge. Its O are matched to the perfect film's by the least movement, which also names any vacant site, and a distance from the defect is from the nearest of that site and its H. r²SCAN and LAK are meta-GGAs, and HSE06 is a screened hybrid. A shift is a core electron's binding energy, as XPS sees it, less its element's mean in the perfect cell. An initial-state shift has no hole, and is that of the depth of r²SCAN's 1s level, for the metals too. A shift with the hole comes from the cost in total energy of taking an electron from one atom's O 1s, In 3d, Ga 2p or Zn 2p shell and out of the cell, while the valence electrons relax, without spin, and the atoms and the other core electrons are held. That cost less the 1s level's depth is set against its mean over eight O, or two atoms of that metal, drawn at random from the perfect cell, and the difference is added to the initial-state shift. A defect's cell is aligned with the perfect one on the levels of the half of the atoms that lie furthest from the defect. The atoms described are any hydroxyl's O, the nearest metal to any H on metal and, where electrons are trapped, the nearby metal or pair of metals whose spheres gain most s electrons in r²SCAN. Beside an H, those must also match the metals that hold the electrons in our DFT code. If that leaves no O or no metal, the most changed one is added, which is that within 4 Å whose 1s level the defect moves most, up or down. In, Ga and Zn count as bonded to O within 2.65, 2.35 and 2.5 Å, and to H within 2.45, 2.2 and 2.25, and H to O within 1.3.", "film's_making": "The film is modelled by 7 cubic, periodic and stoichiometric cells of 177 atoms, with no surface and no hydrogen of their own. A learned potential cooled each from a melt, at 30 K/ps from 1,900 to 700 K, at no pressure. Most compositions were cooled more slowly, but those like this one then tend to crystallise. 1 more of this film's cells was dropped for beginning to crystallise. r²SCAN relaxed the cells to zero pressure, though a cube keeps a shear stress of about 1 GPa, and aged them: it put a vacancy (neutral, and +2) or a proton at each O, or a hydride beside each metal atom, relaxed, undid that and relaxed again, and kept any form that was over 0.04 eV lower with no O–O or metal–metal bond. A wider search can still find lower ones. A sputtered or ALD film isn't made so, and its structure may differ.", "known_errors": "An initial-state shift can have the wrong sign beside a defect: in our first 450 or so defects, r²SCAN's hole added 0.4 to 1.0 eV at a hydroxyl, and took 0.3 to 1.0 eV from a metal with trapped electrons, 0.2 ± 0.1 from a hydride's metal and 0.1 ± 0.2 from an O beside a vacancy. Beside a charged defect that was alone, with no free carriers, the shifts would be roughly 0.2 eV higher for each positive charge and lower for each negative one, which can be 100% of them, and that isn't added. The few drawn atoms leave the zero of the shifts with a hole unsure by about 0.04 eV, or 8% of a shift of 0.5 eV. In five defects' cells, a cutoff of 600 eV or four k-points moved r²SCAN's shifts by at most 0.01 eV, or 2% of their mean size. Between gases, such shifts were within about 5% of those of PySCF with all electrons, though each metal had only two or three gases. No larger cell was tried, and no second code has repeated a film.", "lab_check": "Against hydroxyls' measured O 1s shifts in eight crystalline hydroxides and oxyhydroxides, r²SCAN's were 14% (0.16 eV) off on average, mostly too small, which passes our bar of 25%. LAK's and HSE06's were 12% off. In amorphous InGaZnO₄, ZnGa₂O₄ and ZnAl₂O₄, seven separations of O 1s from a metal's line, less the same in that metal's own oxide, were 92% (0.23 eV) off in r²SCAN, which misses that bar, though the sources themselves scatter by 0.1 to 0.3 eV. The shifts of metal–metal bonds in GaSe and InSe had the right sign and were 33% too small, but are too few for a test. No shift at a vacancy or a hydride was checked.", "series": "XPS shifts: pairs of H in oxygen vacancies in amorphous In–Ga–Zn oxide (In:Ga:Zn = 10:1:1)", "cell": {"name": "cell 7, site 116", "atoms_with_no_defect": "In60 Ga6 Zn6 O105", "side_Å": 13.43, "film's_density_g/cm³": 6.57}, "charge": "0", "hydrogen_is": "two H on metals", "metals_about_the_vacant_site_in_the_perfect_film": "In3Ga", "atoms_within_4_Å_of_the_defect_or_described_below,_by_their_numbers_in_this_cell,_xyz_in_Å": "the vacant site: -1.68 0.76 -1.60; H 176: 0.00 0.00 0.00; H 177: -1.51 1.17 -1.84; Ga 62: -2.03 2.37 -0.88; In 51: -1.09 -1.20 -0.61; In 16: -0.58 0.59 -3.72; In 32: -3.88 0.14 -2.58; O 87: -0.53 -1.27 -2.68; O 96: -3.97 2.06 -1.67; O 156: -3.09 -1.45 -1.39; O 106: 0.87 1.29 2.20; O 81: -0.14 2.82 -0.19; O 168: -2.71 0.60 -4.24; O 74: -2.52 2.09 0.89; In 5: 2.86 -0.40 0.94; O 129: 1.50 -1.50 2.17; O 84: 2.31 -1.90 -0.55; In 22: 1.51 2.30 -1.32; O 139: -2.58 -1.00 1.29; O 104: -2.19 4.13 -1.44; O 75: -0.76 -2.92 0.76; O 160: -0.82 2.51 -4.59; O 77: 1.42 1.29 -3.19; O 78: 3.02 0.83 -0.84; Zn 68: 1.31 -3.02 0.68; In 26: -0.69 2.57 2.07; Ga 65: -1.71 -2.29 2.30; In 12: 0.84 -0.14 3.70; O 99: 0.88 4.13 -2.53; Zn 71: -4.18 -1.59 0.24; Zn 70: -2.57 2.26 -5.42; O 164: -4.98 0.22 0.59; In 58: -4.06 4.19 -2.45", "about_this_form": ["The film doesn't go back once this defect is undone, so its changes include a lasting rearrangement."], "atoms": [{"line": "O 1s of atom 139", "is": "the most changed O within 4 Å", "neighbours_(and_how_many_O_each_metal_has)": "Ga at 1.85 Å (4 O), Zn at 1.99 Å (4 O), In at 2.17 Å (6 O), In at 2.43 Å (4 O)", "from_the_defect_Å": 3.06, "in_the_perfect_film": "Ga at 1.87 Å (4 O), Zn at 1.99 Å (4 O), In at 2.26 Å (5 O), In at 2.26 Å (6 O)", "moved_from_there_Å": 0.36, "initial-state_shift_in_r²SCAN_eV": 0.1, "of_which_the_change_from_the_perfect_film_eV": -0.49, "shift_with_the_hole_eV": {"r²SCAN": 0.23, "LAK": 0.22, "HSE06": 0.21}}, {"line": "In 3d of atom 51", "is": "the nearest metal to an H on metal", "neighbours": "O at 2.15, 2.17, 2.22 and 2.43 Å; H at 1.73 Å; nearest metal Ga at 3.17 Å", "from_the_defect_Å": 1.73, "in_the_perfect_film": "O at 2.05, 2.14, 2.16, 2.18 and 2.26 Å; nearest metal Zn at 3.03 Å", "moved_from_there_Å": 0.45, "initial-state_shift_in_r²SCAN_eV": 0.5, "of_which_the_change_from_the_perfect_film_eV": -0.32, "shift_with_the_hole_eV": {"r²SCAN": 0.39, "LAK": 0.38, "HSE06": 0.38}}, {"line": "Ga 2p of atom 62", "is": "the nearest metal to an H on metal", "neighbours": "O at 1.85, 1.86, 2.06 and 2.11 Å; H at 1.62 Å; nearest metal In at 3.07 Å", "from_the_defect_Å": 1.62, "in_the_perfect_film": "O at 1.84, 1.85, 1.86, 2.01 and 2.21 Å; nearest metal In at 3.06 Å", "moved_from_there_Å": 0.1, "initial-state_shift_in_r²SCAN_eV": 0.2, "of_which_the_change_from_the_perfect_film_eV": 0.17, "shift_with_the_hole_eV": {"r²SCAN": -0.01, "LAK": 0.03, "HSE06": -0.03}}], "other_atoms_within_4_Å": {"columns": "the atom (and its neighbours), its distance from the defect in Å, its initial-state shift in r²SCAN, and the change in that from the perfect film, in eV", "rows": ["In 16 (5 O and 1 H, was 6 O) 2.17 0.00 0.21", "In 32 (5 O) 2.49 0.24 0.01", "O 87 (In3) 2.57 -0.19 -0.02", "O 96 (In3Ga) 2.62 0.25 0.07", "O 156 (In3Zn) 2.63 0.71 -0.07", "O 106 (In2Ga) 2.69 0.07 -0.08", "O 81 (In3Ga) 2.71 0.01 -0.05", "O 168 (In3Zn) 2.74 0.47 0.00", "O 74 (In3Ga) 2.94 0.08 -0.01", "In 5 (5 O) 3.03 -0.43 -0.11", "O 129 (In3Zn) 3.04 0.03 -0.24", "O 84 (In2Zn, was In3Zn) 3.04 -0.58 -0.19", "In 22 (5 O) 3.05 -0.08 0.09", "O 104 (In2Ga) 3.06 -0.21 -0.03", "O 75 (In2GaZn) 3.11 0.59 -0.39", "O 160 (In2Zn) 3.14 -0.39 -0.26", "O 77 (In4) 3.23 0.15 0.19", "O 78 (In4) 3.24 0.13 0.02", "Zn 68 (5 O, was 4 O) 3.37 -0.42 -0.46", "In 26 (6 O) 3.37 0.13 -0.08", "Ga 65 (4 O) 3.66 0.24 -0.14", "In 12 (6 O) 3.79 0.00 -0.02", "O 99 (In4) 3.87 -0.15 -0.10", "Zn 71 (4 O) 3.88 0.00 -0.34", "Zn 70 (5 O, was 4 O) 3.89 0.03 -0.39", "O 164 (In3Zn) 4.00 -0.10 -0.23", "In 58 (6 O, was 5 O) 4.00 0.19 0.10"]}, "initial-state_shifts_in_r²SCAN_of_the_cell's_104_O": {"mean_change_from_the_perfect_film_of_the_17_within_4_Å_eV": -0.11, "greatest_eV": {"here": 0.71, "at_the_same_sites_in_the_perfect_film": 0.99}, "number_over_+0.8_eV": {"here": 0, "at_the_same_sites_in_the_perfect_film": 1}}, "mean_seconds_for_one_hole_on_16_vCPUs,_with_the_last_two_starting_from_r²SCAN's_orbitals": {"the start in PBEsol": 263, "r²SCAN": 426, "LAK": 669, "HSE06": 2924}, "run_times": ["r²SCAN ground state, with core levels and field gradients, in VASP, 2 runs (177 to 178 atoms): 550 to 959 s each on 16 vCPUs (AMD EPYC, Intel Xeon).", "single points with a core hole in r²SCAN, then LAK, then HSE06, in VASP, 3 runs (178 atoms): 3,492 to 5,234 s each on 16 vCPUs (AMD EPYC).", "LAK ground state, with core levels and field gradients, in VASP (178 atoms): 600 s on 16 vCPUs (AMD EPYC).", "HSE06 ground state, with core levels and field gradients, in VASP (178 atoms): 2,335 s on 16 vCPUs (AMD EPYC)."]}